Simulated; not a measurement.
{"fragment": "CHNH", "formula": "CH2N", "face": "Ti₅Si₃(0001)", "about": "Part of a network of reactions for the thermal atomic layer deposition of Ti5Si3 on itself. The slab was cut from the crystal at rev-vdW-DF2's lattice (a = 7.444, c = 5.105 Å), and is 7.7 Å thick, with its lowest 53% of atoms held and Si and Ti outermost. In rev-vdW-DF2 it had the lowest surface energy of 13 endings of 3 low-index faces that aren't polar, each in its smallest cell, at chemical potentials midway between those of the film's equilibria with its two neighbouring solids. It's a magnet in rev-vdW-DF2, with up to 0.3 μB on an atom, and the learned potentials that proposed its structures take no spin. In rev-vdW-DF2's tests of this slab with Cl, CO and an adatom, a finer k-mesh than the energies' moved an energy of adsorption by up to 0.005 eV (0.2%), and more held layers by 0.08 eV (3.8%), where the percentages are of those energies' mean size. The moments lie in the slab's held underside, and the calculated crystal has none. They vary by a few μB a cell with the method and the k-mesh, at little cost in energy. r²SCAN+rVV10 would make the clean slab a stronger magnet, and 10 meV an atom lower than without spin, but that state isn't used.", "method": "Plane-wave PAW DFT. rev-vdW-DF2 made the structures and vibrations, from starts that learned potentials proposed, and r²SCAN+rVV10, optB88-vdW and RPBE are single points on those structures. optB88-vdW is close kin to rev-vdW-DF2, so their agreement shows little, and RPBE has no dispersion, so it binds large fragments too weakly. A star marks what is adsorbed. Each fragment is alone in its cell on a clean face, where a film that grows is crowded and rough. Energies are electronic, with no zero-point energy unless they say so. The slab is Ti54Si36, with its lowest 48 atoms held, in a cell of 1.44 nm² by 22.5 Å, with a dipole correction. Its k-mesh is 2×2 shifted for structures and 3×3 shifted for energies, which are extrapolated from a Gaussian smearing of 0.2 eV. Each energy had a search for lower electronic states. rev-vdW-DF2's also tested for a magnet, and the other methods have spin only where it found one. Free molecules and solids were relaxed in rev-vdW-DF2 too, in cells and meshes of their own, and each method has one cutoff for them and the slab. Atoms count as bonded within 1.22 times the sum of their covalent radii plus 0.1 Å, and hollows of different stacking aren't told apart. Wavenumbers are with the slab held still, so by the reduced mass the stretch of a bond to one of its atoms is too low, by up to about half where that atom is much the lighter.", "search": "The learned potential PET-MAD relaxed 40 starts, which were made by docking it at random sites. It then tried 16 changes to the lowest. Another learned potential relaxed 96 more starts. DFT relaxed 3 of the proposed structures.", "known_errors": ["Against 9 binding energies of H, O and small molecules on Ru, Rh and Ir, derived from measurements, the mean absolute error was 0.33 eV (29% of the mean size) in rev-vdW-DF2, 0.49 (43%) in r²SCAN+rVV10, 0.33 (29%) in optB88-vdW and 0.29 (25%) in RPBE. In rev-vdW-DF2, all of them were too strong. RPBE's error is mostly that of NH₃ and two alkanes, which it binds too weakly or not at all. In rev-vdW-DF2, 7 differences between them of over 0.2 eV (0.61 on average) were 25% off, and 100% had the right sign. So rev-vdW-DF2 missed our pass mark (0.2 eV and 25%, with differences under 50% off and 85% right in sign). Trends between faces are barely tested. No measured case had a halogen, a precursor or a large ligand, or was on Mo or a compound.", "A random 75 early fragments were searched again, about three times as hard and from another seed. In rev-vdW-DF2 that found a state over 0.1 eV lower (3% of a mean formation energy) in 6 of them, by at most 0.8 eV. The larger ones among them had had about 50 to 65 starts on PET-MAD, where later ones have 112."], "first_starts_that_became_something_else_on_PET-MAD": {"CNH* + H*": 2}, "formation_energy_eV": {"reaction": "CH4(g) + NH3(g) → CHNH* + 2.5 H2(g)", "rev-vdW-DF2": -0.62, "r²SCAN+rVV10": -0.47, "optB88-vdW": -0.58, "RPBE": 0.42, "range": "1.04 eV, 199% of their mean size (0.15 eV without RPBE)", "signs": "differ, but only by RPBE's"}, "in_rev-vdW-DF2": {"bonded": "C to 1 Si and 2 Ti; N to 3 Ti", "bonds_to_the_slab_Å": {"C1–Si(s)": [1.93], "C1–Ti(s)": [2.23, 2.23], "N3–Ti(s)": [2.13, 2.18, 2.18]}, "own_bonds_Å": {"C1–H2": 1.1, "C1–N3": 1.42, "N3–H4": 1.03}, "bader_charge_e": -1.53, "bader_charges_e": {"C1": -0.64, "H2": 0.06, "N3": -1.32, "H4": 0.37}, "work_function_eV": {"clean": 4.54, "with_it": 4.17}, "d_band_centre_of_the_bonded_atoms_when_clean_eV": 0.95, "moment_of_the_cell_μB": {"clean": 2.07, "with_it": 1.36}, "largest_move_of_a_slab_atom_Å": 0.34, "wavenumbers_cm-1": "300 304 337 394 553 673 712 1041 1099 1261 3010 3273", "poses_and_their_eV_above_it_on_the_structures_mesh": [["C to 1 Si and 2 Ti; N to 3 Ti", 0.0], ["C to 3 Ti; N to 1 Si and 2 Ti", 0.26]], "structure_Å": "C1 0.00 0.00 1.27; H2 -0.27 -0.16 2.32; N3 1.21 0.70 1.04; H4 1.67 0.97 1.93; Ti(s) 1.31 -1.14 -0.13; Ti(s) -0.33 1.71 -0.13; Si(s) -1.20 -0.69 -0.07; Ti(s) 2.65 1.53 -0.30"}, "doubts": ["Some of these results are doubtful; see the notes after them."], "notes_on_the_results": {"doubts": ["It has no spin in r²SCAN+rVV10, which would make the slab a stronger magnet. Its energy includes rev-vdW-DF2's change with spin less the clean slab's, of -0.01 eV.", "It had the program's warning on its electronic state: unconfirmed state."]}, "run_times": ["a search for a fragment's poses with the learned potential PET-MAD (94 atoms): 299 s on 16 vCPUs (Intel Xeon).", "relaxations with a learned potential, and not DFT (94 atoms): 11 s on one shared H100.", "rev-vdW-DF2 relaxation of a slab, 4 runs (90 to 94 atoms): 360 to 598 s each on 16 vCPUs (AMD EPYC, Intel Xeon).", "rev-vdW-DF2 single point on a slab, with a search for lower electronic states, 5 runs (90 to 94 atoms): 104 to 2,302 s each on 16 vCPUs (AMD EPYC, Intel Xeon).", "r²SCAN+rVV10 single point on a slab, with a search for lower electronic states, 2 runs (90 to 94 atoms): 187 to 220 s each on 16 vCPUs (AMD EPYC).", "optB88-vdW single point on a slab, with a search for lower electronic states, 2 runs (90 to 94 atoms): 1,603 to 2,082 s each on 16 vCPUs (Intel Xeon).", "RPBE single point on a slab, with a search for lower electronic states, 2 runs (90 to 94 atoms): 799 to 914 s each on 16 vCPUs (AMD EPYC).", "rev-vdW-DF2 force constants of an adsorbate by finite differences in the DFT code (94 atoms): 3,459 s on 16 vCPUs (Intel Xeon)."]}